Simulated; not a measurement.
{"formula": "BaAg6Se4", "space_group": "P-6m2", "property": "band gap", "method": {"name": "HSE06, without phonons or spin–orbit coupling", "program": "dft", "known_error": "In our tests HSE06 closed several narrow gaps, of up to 0.3 eV, and an optical one of 0.75 eV. A zero can also be false where the real crystal has a lower symmetry."}, "notes": ["The calculation keeps the crystal's symmetry, so it could miss a gap that needs orbitals or charges to order, or atoms to pair.", "The remaining notes are on the crystal's structure and ground state.", "r²SCAN puts Cu's and Ag's filled d levels too high, so such a compound's gap is typically 0.6 to 1.1 eV too narrow, and can close."], "caution": "The crystal's structure or ground state is in some doubt; see the notes after the results.", "values": {"band_gap_eV": 0.0}, "structure": {"cell": {"a": 8.148, "c": 4.26}, "sites": [["Ag", "3j", 0.5459, 0.4541, 0], ["Ag", "3k", 0.2064, 0.7936, 0.5], ["Ba", "1a", 0, 0, 0], ["Se", "1c", "1/3", "2/3", 0], ["Se", "3k", 0.8221, 0.1779, 0.5]], "relaxed_in": "r²SCAN", "starting_structure": "a calculated one from the Alexandria database"}, "ground_state": {"method": "r²SCAN", "program": "dft", "energy_above_hull_meV_per_atom": 70, "band_gap_eV": 0.0, "magnetic_order": "none"}, "notes_on_the_results": {"notes": ["The valence and conduction bands overlap, by at least 0.28 eV.", "The remaining notes are on the crystal's structure and ground state.", "Another structure of this formula, one from Alexandria in space group I4/mmm, lies 28 meV per atom below the crystal."]}, "run_times": {"this_property": ["HSE06 single point with band energies (11 atoms, 112 k-points, bands at 5 k-points): 2.9 min on 16 vCPUs (Intel Xeon).", "HSE06 single point (11 atoms, 112 k-points): 21 s on 16 vCPUs (AMD EPYC).", "Together these used 53 vCPU-minutes."]}}